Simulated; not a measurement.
{"material": "amorphous SiO₂/largely crystalline HfO₂ with an oxide layer of 50% Ga and 50% In", "family": "dipole layers between amorphous silica and largely crystalline hafnia", "design": {"dopant": "Ga", "codopant": "In", "share": 50}, "added_cations_1e14_per_cm2": {"Ga": 3.63, "In": 3.63}, "method": "Learned potentials made this structure. NEP89 quenched the two films, and PET-MAD relaxed them, and then, with every mass set to 25 u, melted the middle of the stack at 5000 K, held it at 3200 K for 4.5 ps, cooled it to 1400 K in 9 ps and then to 100 K, and relaxed it. r²SCAN at 500 eV (PAW, Γ point, dipole correction) then relaxed it for up to 12 steps, towards 0.12 eV/Å. Atoms tagged 0 stayed where the potentials put them, and those tagged 2 moved as one body. The undoped stacks' and crystalline oxides' values were calculated beforehand in the DFT code, with the same PAW files. A threshold shift is the vacuum step of a blank, which is the same stack with a layer of HfO₂, less this stack's.", "check_against_measurements": "This method missed its check: for six elements, differences between mean shifts were 0.32 V off, where 0.25 was allowed and predicting no change gives 0.44. That supports a large change's direction, and not its size. The other quantities are unchecked. No measured shift was compared for Ga. No measured shift was compared for In.", "limits": "There is no silicon channel, gate metal or fixed charge, and the layer was put at the interface by hand. The potentials have no explicit long-range electrostatics. PET-MAD's energies favour large dipoles more than r²SCAN's do, so it probably exaggerates differences between layers. The slab's free faces can set its gap. The melt's height is fixed by an assumed volume for each oxide, which the added thickness mostly repeats.", "note": "This is one small glass. Its step scatters from glass to glass by 0.6 to 1.2 V, depending on the layer, so only the mean of many is a prediction. A state's shares are as the DFT code divides it among the atoms, and another division would give other shares.", "zero_of_the_shifts": "The blank only adds HfO₂ to HfO₂, which should shift nothing, yet its vacuum step lies 0.26 ± 0.05 V from that of the stack with no layer, for an unknown cause. So the zero of these shifts is unsure by about that much, and those from the blank were mostly more negative than the measured ones. This layer's mean shift is negative from the blank and positive from the stack with no layer, so the calculation doesn't show which way it moves a threshold.", "threshold_shift_of_all_cells_V": {"mean": -0.091, "standard_error": 0.069, "cells": 128, "mean_from_the_stack_with_no_layer": 0.173}, "r2SCAN": {"vacuum_step_hafnia_less_silica_eV": -1.047, "slab_gap_eV": 3.146, "highest_filled_state_shares": {"O": 0.95, "Si": 0.0, "Hf": 0.05, "In": 0.0, "Ga": 0.0}, "lowest_empty_state_shares": {"O": 0.58, "Si": 0.02, "Hf": 0.04, "In": 0.28, "Ga": 0.09}, "threshold_shift_V": -0.124, "largest_force_left_eV_per_angstrom": 0.118, "dopants": {"Ga": {"effective_coordination_number": 3.82, "oxygen_bond_angstrom": 1.859, "share_of_its_oxygens_on_Si": 0.08, "share_of_its_oxygens_on_Hf": 0.69}, "In": {"effective_coordination_number": 3.83, "oxygen_bond_angstrom": 2.062, "share_of_its_oxygens_on_Si": 0.31, "share_of_its_oxygens_on_Hf": 0.46}}, "Si_O_Si_bridges": 46, "oxygens_on_one_Si": 4, "O_O_bonds": 0}, "structure_from_the_learned_potentials": {"cell_angstrom": [10.5, 10.5, 29.0], "elements": "O O O O O Si Si O O O O O O O Si O O Si O O O Si Si Si Si O O Si O O O Si O Si O O O O O O O Si O O O Si O Si O O Si Si O O Si O Si O O Si Si O O O Si O Si O O Si O Si Hf Hf Hf Hf Hf O O O O Hf O O Hf O Hf Hf Hf O O O O Hf O Hf O O O O O O O O O O O O O O O Hf Hf O Hf O Hf O O O Hf O Hf O O O O Hf O Hf O Hf Hf Hf O O O O O O O O O Hf In In O O Ga O Ga In O O O In O O Ga O Ga O O O", "tags": "11101111001111100001111010001011000001101101100001000001001011000110000121212121212221212211122211122221221121121221221211112211111121221221221111111111111111111111", "positions_angstrom": [[2.945, 8.708, 13.356], [2.523, 7.778, 10.773], [2.28, 4.617, 10.148], [6.349, 4.383, 5.886], [6.741, 8.874, 9.589], [3.454, 7.667, 12.136], [10.306, 5.168, 12.822], [5.005, 7.971, 11.63], [3.03, 7.819, 6.238], [0.044, 4.913, 8.616], [10.327, 0.196, 10.2], [4.506, 1.313, 11.793], [9.455, 9.268, 12.248], [4.053, 3.815, 12.122], [3.127, 1.211, 10.868], [4.617, 9.996, 6.406], [5.6, 1.878, 5.892], [1.66, 4.864, 8.672], [2.139, 3.711, 7.64], [1.339, 4.54, 12.61], [7.647, 7.49, 11.694], [5.31, 2.768, 11.726], [2.489, 8.93, 9.597], [7.954, 4.515, 6.15], [6.343, 7.731, 10.753], [3.749, 8.804, 8.587], [10.024, 2.492, 7.572], [2.183, 3.877, 6.019], [5.741, 2.924, 10.191], [4.959, 3.397, 7.965], [0.648, 0.561, 12.857], [8.385, 2.938, 11.543], [3.728, 3.622, 5.589], [8.817, 10.15, 6.286], [9.662, 0.844, 5.554], [1.021, 2.878, 5.424], [1.15, 9.013, 8.585], [6.842, 3.021, 12.284], [6.321, 6.558, 9.576], [2.187, 6.271, 8.077], [1.376, 1.465, 17.696], [2.448, 3.882, 11.585], [5.723, 0.973, 8.365], [9.592, 8.225, 9.909], [2.599, 10.227, 10.599], [6.803, 7.678, 8.437], [1.872, 5.429, 5.611], [10.202, 9.527, 9.068], [5.679, 7.827, 7.268], [2.061, 2.304, 11.434], [5.149, 3.364, 6.338], [10.038, 2.383, 5.944], [9.385, 9.998, 7.787], [8.171, 4.303, 7.765], [5.798, 0.552, 6.782], [3.486, 1.772, 9.392], [9.48, 3.697, 8.514], [8.848, 3.365, 5.404], [8.837, 1.434, 11.934], [4.233, 8.568, 7.073], [9.22, 7.861, 11.457], [8.852, 3.187, 9.967], [7.244, 10.468, 6.403], [8.555, 5.945, 5.633], [9.135, 7.288, 6.353], [9.195, 4.094, 12.338], [4.969, 2.222, 8.994], [8.223, 7.359, 7.712], [0.26, 7.228, 6.53], [1.817, 6.752, 6.566], [8.934, 8.699, 5.551], [9.965, 0.271, 11.802], [1.058, 1.353, 23.16], [5.19, 4.71, 19.53], [3.653, 3.104, 22.075], [0.353, 8.354, 19.481], [8.901, 6.603, 22.052], [3.834, 3.071, 19.906], [2.537, 4.852, 21.78], [1.304, 6.538, 19.616], [7.782, 4.854, 21.767], [2.597, 3.149, 18.013], [5.024, 3.108, 23.548], [7.466, 10.098, 23.585], [6.318, 1.352, 23.171], [1.212, 10.211, 19.498], [3.654, 6.605, 22.072], [7.875, 3.068, 18.299], [8.899, 10.103, 22.051], [2.21, 3.101, 23.596], [9.3, 4.726, 17.783], [6.587, 1.153, 17.776], [2.507, 9.877, 15.814], [6.318, 4.853, 23.168], [10.268, 3.103, 23.527], [1.063, 4.851, 23.162], [4.889, 7.118, 17.721], [9.064, 1.362, 18.112], [9.556, 8.498, 17.922], [5.063, 1.36, 21.59], [5.064, 8.354, 21.588], [7.467, 6.603, 23.583], [2.209, 6.604, 23.589], [6.391, 10.188, 19.834], [7.783, 8.353, 21.764], [10.31, 1.357, 21.57], [6.912, 5.143, 18.647], [9.17, 3.198, 19.917], [10.311, 8.357, 21.572], [7.705, 9.704, 16.402], [3.8, 10.135, 19.9], [6.32, 8.351, 23.167], [5.839, 10.446, 16.187], [7.466, 3.104, 23.585], [1.062, 8.354, 23.16], [4.07, 6.597, 19.913], [3.652, 10.106, 22.071], [5.022, 10.106, 23.543], [10.248, 8.367, 14.934], [2.208, 10.104, 23.592], [2.632, 10.339, 17.922], [9.247, 6.571, 19.857], [5.159, 1.27, 19.413], [7.066, 8.119, 18.805], [10.269, 6.604, 23.526], [5.022, 6.605, 23.548], [1.205, 3.145, 19.581], [5.141, 8.482, 19.349], [2.877, 6.847, 15.901], [2.84, 6.46, 18.023], [3.236, 3.527, 15.692], [0.118, 4.875, 19.385], [8.9, 3.104, 22.052], [0.086, 1.411, 19.424], [2.535, 1.356, 21.777], [10.311, 4.852, 21.574], [7.379, 3.498, 16.316], [2.538, 8.357, 21.779], [5.061, 4.858, 21.589], [5.432, 5.402, 15.174], [10.266, 10.109, 23.525], [7.782, 1.353, 21.774], [1.522, 4.903, 17.738], [7.934, 10.064, 18.521], [5.331, 3.329, 15.769], [3.296, 5.26, 14.592], [3.372, 6.235, 12.821], [5.342, 8.531, 15.276], [3.486, 8.435, 15.173], [4.088, 4.641, 17.897], [8.994, 8.405, 16.141], [8.732, 4.937, 15.761], [7.819, 6.821, 16.417], [9.267, 10.083, 19.993], [4.678, 9.678, 17.661], [1.079, 9.679, 14.226], [10.124, 5.346, 14.416], [6.348, 2.941, 19.6], [8.025, 6.58, 18.468], [2.104, 8.352, 18.14], [5.831, 6.901, 16.165], [3.928, 1.577, 17.785], [10.104, 6.597, 12.029], [5.503, 1.427, 15.043]]}, "structure_after_r2SCAN": {"cell_angstrom": [10.5, 10.5, 29.0], "elements": "O O O O O Si Si O O O O O O O Si O O Si O O O Si Si Si Si O O Si O O O Si O Si O O O O O O O Si O O O Si O Si O O Si Si O O Si O Si O O Si Si O O O Si O Si O O Si O Si Hf Hf Hf Hf Hf O O O O Hf O O Hf O Hf Hf Hf O O O O Hf O Hf O O O O O O O O O O O O O O O Hf Hf O Hf O Hf O O O Hf O Hf O O O O Hf O Hf O Hf Hf Hf O O O O O O O O O Hf In In O O Ga O Ga In O O O In O O Ga O Ga O O O", "tags": "11101111001111100001111010001011000001101101100001000001001011000110000121212121212221212211122211122221221121121221221211112211111121221221221111111111111111111111", "positions_angstrom": [[3.126, 8.808, 13.196], [2.522, 7.798, 10.713], [2.366, 4.602, 10.093], [6.349, 4.383, 5.886], [6.783, 8.882, 9.57], [3.516, 7.711, 12.012], [10.452, 5.23, 12.708], [5.055, 8.03, 11.542], [3.03, 7.819, 6.238], [0.044, 4.913, 8.616], [10.321, 0.217, 10.172], [4.57, 1.323, 11.793], [9.442, 9.307, 12.209], [4.158, 3.845, 12.076], [3.185, 1.221, 10.876], [4.617, 9.996, 6.406], [5.6, 1.878, 5.892], [1.66, 4.864, 8.672], [2.139, 3.711, 7.64], [1.436, 4.572, 12.49], [7.682, 7.494, 11.696], [5.394, 2.77, 11.725], [2.487, 8.964, 9.574], [7.954, 4.515, 6.15], [6.403, 7.74, 10.733], [3.749, 8.804, 8.587], [10.024, 2.492, 7.572], [2.183, 3.877, 6.019], [5.832, 2.868, 10.184], [4.959, 3.397, 7.965], [0.688, 0.635, 12.759], [8.45, 2.997, 11.568], [3.728, 3.622, 5.589], [8.817, 10.15, 6.286], [9.662, 0.844, 5.554], [1.021, 2.878, 5.424], [1.15, 9.013, 8.585], [6.908, 3.11, 12.279], [6.354, 6.558, 9.574], [2.187, 6.271, 8.077], [1.818, 1.696, 17.387], [2.559, 3.899, 11.536], [5.723, 0.973, 8.365], [9.581, 8.24, 9.88], [2.624, 10.252, 10.583], [6.803, 7.678, 8.437], [1.872, 5.429, 5.611], [10.202, 9.527, 9.068], [5.679, 7.827, 7.268], [2.151, 2.326, 11.452], [5.149, 3.364, 6.338], [10.038, 2.383, 5.944], [9.385, 9.998, 7.787], [8.171, 4.303, 7.765], [5.798, 0.552, 6.782], [3.52, 1.797, 9.404], [9.48, 3.697, 8.514], [8.848, 3.365, 5.404], [8.853, 1.473, 11.931], [4.233, 8.568, 7.073], [9.247, 7.89, 11.43], [8.902, 3.233, 9.991], [7.244, 10.468, 6.403], [8.555, 5.945, 5.633], [9.135, 7.288, 6.353], [9.284, 4.134, 12.381], [4.999, 2.23, 8.996], [8.223, 7.359, 7.712], [0.26, 7.228, 6.53], [1.817, 6.752, 6.566], [8.934, 8.699, 5.551], [9.97, 0.302, 11.773], [1.55, 1.6, 22.825], [5.626, 4.945, 19.204], [4.144, 3.351, 21.74], [0.791, 8.607, 19.148], [9.392, 6.85, 21.717], [4.298, 3.313, 19.576], [3.028, 5.099, 21.445], [1.741, 6.783, 19.316], [8.273, 5.101, 21.432], [3.028, 3.384, 17.682], [5.515, 3.355, 23.214], [7.957, 10.345, 23.25], [6.809, 1.599, 22.836], [1.674, 10.462, 19.207], [4.145, 6.852, 21.738], [8.318, 3.282, 17.992], [9.39, 10.35, 21.716], [2.701, 3.348, 23.262], [9.697, 4.942, 17.472], [7.029, 1.37, 17.424], [2.91, 10.12, 15.558], [6.81, 5.1, 22.834], [10.759, 3.35, 23.192], [1.554, 5.098, 22.827], [5.293, 7.379, 17.393], [9.516, 1.599, 17.773], [9.968, 8.74, 17.575], [5.554, 1.607, 21.255], [5.555, 8.601, 21.254], [7.958, 6.851, 23.248], [2.7, 6.851, 23.254], [6.862, 10.429, 19.491], [8.274, 8.6, 21.43], [10.802, 1.604, 21.236], [7.343, 5.394, 18.35], [9.63, 3.428, 19.588], [10.802, 8.604, 21.237], [8.127, 9.937, 16.034], [4.273, 10.383, 19.566], [6.811, 8.598, 22.832], [6.261, 10.675, 15.836], [7.958, 3.352, 23.25], [1.553, 8.602, 22.825], [4.535, 6.834, 19.591], [4.143, 10.354, 21.737], [5.514, 10.354, 23.209], [10.664, 8.418, 14.68], [2.699, 10.351, 23.258], [3.082, 10.585, 17.644], [9.7, 6.828, 19.515], [5.628, 1.51, 19.08], [7.504, 8.36, 18.469], [10.76, 6.852, 23.192], [5.514, 6.852, 23.214], [1.652, 3.39, 19.26], [5.6, 8.727, 19.014], [3.231, 7.079, 15.668], [3.254, 6.703, 17.757], [3.552, 3.657, 15.468], [0.559, 5.112, 19.05], [9.391, 3.351, 21.717], [0.541, 1.657, 19.097], [3.026, 1.603, 21.442], [10.802, 5.099, 21.239], [7.692, 3.69, 16.046], [3.029, 8.604, 21.444], [5.552, 5.105, 21.254], [5.724, 5.596, 14.876], [10.758, 10.356, 23.191], [8.273, 1.6, 21.439], [1.945, 5.149, 17.429], [8.391, 10.307, 18.169], [5.669, 3.52, 15.498], [3.539, 5.417, 14.459], [3.42, 6.268, 12.652], [5.709, 8.748, 14.94], [3.862, 8.651, 14.95], [4.515, 4.892, 17.569], [9.346, 8.578, 15.81], [8.982, 5.154, 15.515], [8.141, 7.048, 16.091], [9.729, 10.317, 19.642], [5.12, 9.924, 17.323], [1.408, 9.853, 14.088], [10.438, 5.521, 14.281], [6.802, 3.177, 19.272], [8.447, 6.822, 18.164], [2.538, 8.604, 17.854], [6.187, 7.113, 15.824], [4.382, 1.825, 17.466], [10.163, 6.618, 11.888], [5.843, 1.651, 14.698]]}, "run_times": ["melt and quench of 2 cells with the learned potential PET-MAD, 64 runs (164 atoms): 2,065 to 4,685 s each on 4 vCPUs (AMD EPYC, Intel Xeon).", "r²SCAN relaxation, 128 runs (164 atoms): 97 to 764 s each on 16 vCPUs (AMD EPYC, Intel Xeon).", "HSE06 single point, 4 runs (164 atoms): 404 to 773 s each on 16 vCPUs (AMD EPYC, Intel Xeon)."]}